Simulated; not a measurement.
{"material": "La₂Sb on GaN(10-10)", "family": "contacts to nitride semiconductors", "design": {"semiconductor": "GaN", "face": "(10-10)", "contact": "La2Sb"}, "name": "La₂Sb on GaN(10-10)", "semiconductor": "GaN", "semiconductor_face": "(10-10)", "contact": "La2Sb", "contact_structure": "relaxed from COD 2106121", "contact_space_group": "I4/mmm", "spin": "none, so any magnetic order is left out", "terminating_element": null, "segregated_element": null, "method": "Periodic cells of alternating semiconductor and contact, each with two interfaces and its own orientation of the contact, which takes the strain. The learned potential PET-MAD chose each cell's endings and arrangement. Our DFT code then relaxed all but the semiconductor's middle in r²SCAN (PAW, 480 eV). A barrier joins r²SCAN's Fermi level to the bulk's HSE06 band edges through the electrostatic potential in that middle, with spin–orbit coupling in the valence edge. It and the interface energy are means of the cell's two interfaces. The interface energy is against the bulk semiconductor and the strained contact, whose strain energy is the learned potential's, at the chemical potentials given, which are in the middle of any range that is left free, and against the pure element for any added atoms. That with no reservoir has each cell at the potentials that favour it least, of those that the two crystals allow. A relaxation has settled once its forces are under 0.12 eV/Å and the next step promises under 0.03 eV, or once they are under 0.35 eV/Å and two steps have gained under 0.03 eV.", "check_against_measurements": {"summary": "This method failed its comparison with measurements on such contacts. Against published electron barriers of 13 contacts on GaN and AlN, it was 1.16 eV off (root mean square), though studies of n-type and p-type layers differ by more than that among themselves. Within one study, the difference between two contacts was 1.00 eV off, which is worse than the 0.42 eV of predicting none. AlGaN₂, BN, most compounds and interface energies are unchecked. That comparison came before the search was made to favour stoichiometric faces, and a rerun of most of its cases was still worse than predicting none. The calculated gaps of GaN and AlN are 3.15 and 5.61 eV, against a measured 3.43 (Liu et al., MRS Proceedings) and 6.02 (Physical Review B 82, 075208, 2010). So these values are this method's, and aren't known to be a real contact's.", "properties": {}}, "notes": ["every interface is clean and at 0 K; the search lets the outer 3 to 4 Å of each crystal mix, which for a reactive metal can take up most or all of the contact, as that may be only 11 Å thick", "the search is short and can miss the lowest arrangement, and the barriers have no image lowering or band bending", "the k-mesh is shifted to leave out the zone's centre, so states at a band's very edge aren't sampled; a negative barrier means that the Fermi level lies in the band, and its size is rough", "VASP supplied the band edges' small steps from the k-mesh to the true extrema, and the spin–orbit shift", "in choosing the cells, any more or less N than a stoichiometric face has was priced at whichever end of the semiconductor's range of chemical potentials favours it least"], "caution": "Some of these results are doubtful; see the notes after them.", "electron_barrier_eV": 0.84, "hole_barrier_eV": 2.31, "hse06_band_gap_eV": 3.15, "interface_energy_J_per_m2": -0.23, "interface_energy_with_no_reservoir_J_per_m2": 0.38, "values_are": "means over the cells", "cells_without_a_result": 0, "barrier_standard_error_eV": 0.27, "barrier_standard_error_is": "from the 0.27 eV by which such a contact's cells usually scatter", "chemical_potentials_against_the_elements_eV": {"Ga": -0.65, "N": -0.65, "La": -0.81, "Sb": -1.62}, "cells": [{"contact_face": "(001)", "contact_strains_percent": [5.2, -3.1], "area_angstrom2": 66.2, "formula": "Ga63La27N67Sb12", "electron_barrier_eV": 0.84, "hole_barrier_eV": 2.31, "interface_energy_J_per_m2": -0.23, "rough_electron_barriers_at_the_semiconductors_upper_and_lower_faces_from_the_field_in_its_middle_eV": [0.77, 0.91], "k_mesh": [4, 4, 1], "largest_force_eV_per_angstrom": 0.132, "relaxation_settled": true, "thickest_mixed_layer_angstrom": 1.4, "contact_atoms": 39, "contact_atoms_over_3.6_angstrom_from_the_semiconductors": 27, "structure_from_the_learned_potential": {"lattice_angstrom": [[-6.377, 0.0, 0.0], [-3.188, -10.388, 0.0], [-2.924, -3.835, 42.809]], "species": ["La", "La", "La", "Sb", "Sb", "Sb", "N", "La", "La", "La", "La", "N", "Ga", "N", "N", "N", "Ga", "Ga", "N", "N", "Ga", "N", "N", "Ga", "Ga", "Ga", "N", "Ga", "Ga", "Ga", "Ga", "N", "N", "N", "N", "N", "N", "N", "Ga", "Ga", "Ga", "Ga", "Ga", "N", "Ga", "N", "Ga", "N", "Ga", "N", "Ga", "N", "Ga", "N", "Ga", "N", "Ga", "N", "Ga", "N", "Ga", "N", "Ga", "N", "Ga", "N", "Ga", "N", "Ga", "N", "Ga", "N", "Ga", "N", "Ga", "N", "Ga", "N", "Ga", "N", "Ga", "N", "Ga", "N", "Ga", "N", "Ga", "N", "Ga", "N", "Ga", "N", "Ga", "N", "Ga", "N", "Ga", "N", "Ga", "N", "Ga", "N", "Ga", "N", "Ga", "N", "Ga", "Ga", "Ga", "Ga", "N", "N", "N", "N", "N", "N", "Ga", "Ga", "Ga", "N", "Ga", "N", "Ga", "Ga", "N", "Ga", "N", "N", "N", "Ga", "Ga", "N", "Ga", "Ga", "N", "N", "N", "Ga", "N", "La", "La", "La", "La", "La", "N", "Sb", "Sb", "Sb", "La", "La", "La", "La", "La", "La", "Sb", "Sb", "Sb", "La", "La", "La", "La", "La", "La", "Sb", "Sb", "Sb", "La", "La", "La"], "cartesian_positions_angstrom": [[-4.835, -6.427, -15.294], [-1.723, -3.164, -15.314], [-7.967, -10.106, -15.009], [-4.779, -9.972, -14.606], [-4.906, -3.092, -14.812], [-8.011, -6.52, -14.434], [-8.119, -10.013, -12.171], [-6.099, -1.744, -12.063], [-3.334, -8.227, -11.977], [-6.392, -8.437, -11.994], [-1.616, -4.939, -10.81], [-7.988, -7.355, -10.306], [-1.59, -0.09, -10.234], [-1.522, -2.105, -10.209], [-4.793, -7.263, -10.126], [-4.822, -1.928, -10.106], [-4.771, -0.004, -10.053], [-4.811, -5.263, -10.217], [-6.35, -9.756, -9.256], [-3.269, -4.558, -9.236], [-3.203, -2.593, -9.264], [-6.338, -4.593, -9.195], [-3.199, -9.76, -9.209], [-6.398, -7.768, -9.119], [-3.181, -7.796, -9.099], [-6.348, -2.646, -9.106], [-3.179, -1.968, -7.398], [-3.18, -0.02, -7.36], [-3.2, -5.169, -7.387], [-6.38, -0.015, -7.346], [-6.374, -5.191, -7.352], [-6.39, -7.153, -7.329], [-3.184, -7.136, -7.329], [-6.376, -1.962, -7.324], [-7.966, -9.75, -6.455], [-1.602, -4.558, -6.458], [-4.785, -9.749, -6.453], [-4.782, -4.56, -6.43], [-4.765, -2.605, -6.431], [-1.604, -2.605, -6.433], [-4.784, -7.793, -6.416], [-7.975, -7.795, -6.404], [-1.596, -5.188, -4.598], [-7.972, -7.147, -4.594], [-4.781, -5.192, -4.589], [-4.783, -7.15, -4.6], [-7.969, -10.39, -4.593], [-4.778, -1.954, -4.606], [-4.783, -10.389, -4.591], [-1.598, -1.956, -4.607], [-3.188, -7.789, -3.682], [-3.188, -9.746, -3.682], [-6.377, -7.789, -3.682], [-6.377, -9.746, -3.682], [-6.377, -2.595, -3.682], [-6.377, -4.552, -3.682], [-3.188, -2.595, -3.682], [-3.188, -4.552, -3.682], [-6.377, -5.192, -1.841], [-6.377, -7.148, -1.841], [-3.188, -5.192, -1.841], [-3.188, -7.148, -1.841], [-6.377, -10.386, -1.841], [-3.188, -1.955, -1.841], [-3.188, -10.386, -1.841], [-6.377, -1.955, -1.841], [-7.971, -7.789, -0.92], [-7.971, -9.746, -0.92], [-4.783, -7.789, -0.92], [-4.783, -9.746, -0.92], [-4.783, -2.595, -0.92], [-4.783, -4.552, -0.92], [-1.594, -2.595, -0.92], [-1.594, -4.552, -0.92], [-4.783, -5.192, 0.92], [-4.783, -7.148, 0.92], [-1.594, -5.192, 0.92], [-7.971, -7.148, 0.92], [-4.783, -10.386, 0.92], [-1.594, -1.955, 0.92], [-7.971, -10.386, 0.92], [-4.783, -1.955, 0.92], [-6.377, -7.789, 1.841], [-6.377, -9.746, 1.841], [-3.188, -7.789, 1.841], [-3.188, -9.746, 1.841], [-3.188, -2.595, 1.841], [-3.188, -4.552, 1.841], [-6.377, -2.595, 1.841], [-6.377, -4.552, 1.841], [-3.188, -5.192, 3.682], [-3.188, -7.148, 3.682], [-6.377, -5.192, 3.682], [-6.377, -7.148, 3.682], [-3.188, -10.386, 3.682], [-6.377, -1.955, 3.682], [-6.377, -10.386, 3.682], [-3.188, -1.955, 3.682], [-4.783, -7.788, 4.589], [-4.786, -9.745, 4.607], [-7.968, -7.792, 4.589], [-7.969, -9.749, 4.612], [-1.593, -2.593, 4.588], [-1.592, -4.55, 4.6], [-4.784, -2.592, 4.595], [-4.786, -4.549, 4.603], [-1.607, 0.003, 6.434], [-7.957, -5.192, 6.42], [-4.794, -5.187, 6.426], [-4.771, -0.001, 6.444], [-1.592, -1.95, 6.437], [-4.793, -1.955, 6.451], [-4.788, -7.144, 6.441], [-7.955, -7.149, 6.441], [-3.193, -9.726, 7.337], [-3.183, -4.526, 7.316], [-3.182, -2.567, 7.348], [-6.392, -2.593, 7.36], [-3.183, -7.773, 7.325], [-6.375, -9.776, 7.407], [-6.369, -7.824, 7.358], [-6.381, -4.554, 7.377], [-0.024, 0.045, 9.133], [-3.18, -5.148, 9.105], [-6.408, -1.935, 9.209], [-6.381, -5.256, 9.182], [-3.175, -7.1, 9.175], [-3.181, -1.972, 9.225], [-6.359, -7.197, 9.206], [-3.181, 0.004, 9.286], [-4.784, -2.642, 10.034], [-7.985, -9.758, 10.201], [-7.999, -7.76, 10.146], [-4.721, -7.741, 10.163], [-4.777, -4.622, 10.153], [-4.777, -9.74, 10.245], [-1.591, -4.648, 10.214], [-1.617, -2.596, 10.258], [-5.041, -2.362, 11.934], [-3.024, -5.793, 12.032], [-6.25, -0.326, 12.05], [-6.218, -4.307, 12.225], [-6.412, -8.675, 12.461], [-3.189, -1.94, 13.097], [-7.555, -10.324, 13.52], [-7.711, -6.761, 14.929], [-4.565, -10.401, 15.246], [-4.55, -3.826, 15.282], [-7.801, -10.12, 15.739], [-4.537, -7.01, 15.832], [-1.338, -3.605, 15.962], [-4.553, -3.47, 18.493], [-7.747, -6.908, 18.415], [-4.577, -10.424, 18.472], [-1.37, -3.482, 19.19], [-4.561, -6.942, 19.145], [-7.758, -10.42, 19.191], [-2.964, -5.2, 21.705], [-6.15, -8.673, 21.686], [-6.191, -1.754, 21.737], [-2.932, -1.759, 21.74], [-6.155, -5.199, 21.705], [-2.984, -8.674, 21.69], [-1.369, -3.476, 24.324], [-4.571, -6.948, 24.246], [-7.755, -10.41, 24.245], [-4.553, -3.463, 24.968], [-7.761, -6.935, 24.834], [-4.564, -10.42, 24.995]]}, "structure_relaxed_in_r2scan": {"lattice_angstrom": [[-6.377, 0.0, 0.0], [-3.188, -10.388, 0.0], [-2.958, -4.013, 42.726]], "species": ["La", "La", "La", "Sb", "Sb", "Sb", "N", "La", "La", "La", "La", "N", "Ga", "N", "N", "N", "Ga", "Ga", "N", "N", "Ga", "N", "N", "Ga", "Ga", "Ga", "N", "Ga", "Ga", "Ga", "Ga", "N", "N", "N", "N", "N", "N", "N", "Ga", "Ga", "Ga", "Ga", "Ga", "N", "Ga", "N", "Ga", "N", "Ga", "N", "Ga", "N", "Ga", "N", "Ga", "N", "Ga", "N", "Ga", "N", "Ga", "N", "Ga", "N", "Ga", "N", "Ga", "N", "Ga", "N", "Ga", "N", "Ga", "N", "Ga", "N", "Ga", "N", "Ga", "N", "Ga", "N", "Ga", "N", "Ga", "N", "Ga", "N", "Ga", "N", "Ga", "N", "Ga", "N", "Ga", "N", "Ga", "N", "Ga", "N", "Ga", "N", "Ga", "N", "Ga", "N", "Ga", "Ga", "Ga", "Ga", "N", "N", "N", "N", "N", "N", "Ga", "Ga", "Ga", "N", "Ga", "N", "Ga", "Ga", "N", "Ga", "N", "N", "N", "Ga", "Ga", "N", "Ga", "Ga", "N", "N", "N", "Ga", "N", "La", "La", "La", "La", "La", "N", "Sb", "Sb", "Sb", "La", "La", "La", "La", "La", "La", "Sb", "Sb", "Sb", "La", "La", "La", "La", "La", "La", "Sb", "Sb", "Sb", "La", "La", "La"], "cartesian_positions_angstrom": [[-4.812, -6.087, -15.151], [-1.666, -3.093, -15.315], [-7.948, -9.943, -15.086], [-4.751, -9.88, -14.673], [-4.822, -2.84, -14.776], [-7.979, -6.442, -14.411], [-8.146, -9.91, -12.046], [-6.134, -1.608, -12.099], [-3.314, -8.103, -11.972], [-6.36, -8.462, -11.978], [-1.613, -4.892, -10.846], [-7.98, -7.319, -10.275], [-1.579, -0.052, -10.2], [-1.528, -2.086, -10.202], [-4.781, -7.279, -10.084], [-4.826, -1.923, -10.118], [-4.778, 0.003, -10.029], [-4.806, -5.269, -10.326], [-6.357, -9.739, -9.225], [-3.266, -4.555, -9.249], [-3.211, -2.59, -9.285], [-6.328, -4.596, -9.213], [-3.191, -9.752, -9.157], [-6.4, -7.746, -9.116], [-3.17, -7.792, -9.086], [-6.345, -2.647, -9.135], [-3.185, -1.963, -7.395], [-3.181, -0.016, -7.364], [-3.201, -5.158, -7.415], [-6.379, -0.02, -7.337], [-6.372, -5.18, -7.384], [-6.39, -7.14, -7.314], [-3.18, -7.123, -7.311], [-6.377, -1.966, -7.325], [-7.964, -9.748, -6.437], [-1.602, -4.552, -6.46], [-4.786, -9.744, -6.439], [-4.782, -4.554, -6.434], [-4.768, -2.605, -6.442], [-1.606, -2.604, -6.446], [-4.783, -7.787, -6.422], [-7.974, -7.79, -6.403], [-1.596, -5.184, -4.613], [-7.971, -7.142, -4.583], [-4.781, -5.189, -4.604], [-4.783, -7.148, -4.592], [-7.968, -10.392, -4.597], [-4.779, -1.956, -4.6], [-4.785, -10.39, -4.597], [-1.598, -1.956, -4.602], [-3.188, -7.789, -3.682], [-3.188, -9.746, -3.682], [-6.377, -7.789, -3.682], [-6.377, -9.746, -3.682], [-6.377, -2.595, -3.682], [-6.377, -4.552, -3.682], [-3.188, -2.595, -3.682], [-3.188, -4.552, -3.682], [-6.377, -5.192, -1.841], [-6.377, -7.148, -1.841], [-3.188, -5.192, -1.841], [-3.188, -7.148, -1.841], [-6.377, -10.386, -1.841], [-3.188, -1.955, -1.841], [-3.188, -10.386, -1.841], [-6.377, -1.955, -1.841], [-7.971, -7.789, -0.92], [-7.971, -9.746, -0.92], [-4.783, -7.789, -0.92], [-4.783, -9.746, -0.92], [-4.783, -2.595, -0.92], [-4.783, -4.552, -0.92], [-1.594, -2.595, -0.92], [-1.594, -4.552, -0.92], [-4.783, -5.192, 0.92], [-4.783, -7.148, 0.92], [-1.594, -5.192, 0.92], [-7.971, -7.148, 0.92], [-4.783, -10.386, 0.92], [-1.594, -1.955, 0.92], [-7.971, -10.386, 0.92], [-4.783, -1.955, 0.92], [-6.377, -7.789, 1.841], [-6.377, -9.746, 1.841], [-3.188, -7.789, 1.841], [-3.188, -9.746, 1.841], [-3.188, -2.595, 1.841], [-3.188, -4.552, 1.841], [-6.377, -2.595, 1.841], [-6.377, -4.552, 1.841], [-3.188, -5.192, 3.682], [-3.188, -7.148, 3.682], [-6.377, -5.192, 3.682], [-6.377, -7.148, 3.682], [-3.188, -10.386, 3.682], [-6.377, -1.955, 3.682], [-6.377, -10.386, 3.682], [-3.188, -1.955, 3.682], [-4.784, -7.789, 4.595], [-4.785, -9.744, 4.604], [-7.968, -7.792, 4.598], [-7.97, -9.748, 4.608], [-1.594, -2.592, 4.599], [-1.592, -4.547, 4.588], [-4.785, -2.59, 4.606], [-4.785, -4.546, 4.592], [-1.605, 0.005, 6.446], [-7.959, -5.191, 6.416], [-4.793, -5.184, 6.425], [-4.779, 0.0, 6.455], [-1.596, -1.945, 6.435], [-4.798, -1.952, 6.45], [-4.788, -7.141, 6.429], [-7.955, -7.147, 6.434], [-3.195, -9.724, 7.352], [-3.181, -4.521, 7.299], [-3.185, -2.564, 7.361], [-6.401, -2.579, 7.386], [-3.187, -7.775, 7.328], [-6.378, -9.769, 7.396], [-6.365, -7.818, 7.368], [-6.383, -4.542, 7.354], [-0.027, 0.071, 9.182], [-3.175, -5.148, 9.098], [-6.416, -1.918, 9.223], [-6.383, -5.256, 9.161], [-3.173, -7.103, 9.147], [-3.188, -1.967, 9.218], [-6.351, -7.192, 9.192], [-3.184, 0.008, 9.284], [-4.795, -2.655, 10.039], [-7.982, -9.745, 10.232], [-8.002, -7.727, 10.141], [-4.708, -7.68, 10.215], [-4.771, -4.624, 10.099], [-4.791, -9.717, 10.26], [-1.589, -4.646, 10.186], [-1.631, -2.589, 10.312], [-5.087, -2.458, 11.946], [-2.948, -5.726, 12.061], [-6.299, -0.451, 12.127], [-6.191, -4.43, 12.222], [-6.457, -8.9, 12.315], [-3.225, -2.027, 13.143], [-7.615, -10.426, 13.496], [-7.627, -6.884, 14.886], [-4.527, -10.559, 15.228], [-4.362, -4.075, 15.222], [-7.76, -10.118, 15.732], [-4.473, -7.221, 15.843], [-1.132, -3.692, 15.788], [-4.561, -3.576, 18.446], [-7.739, -7.032, 18.366], [-4.52, -10.376, 18.43], [-1.378, -3.534, 19.074], [-4.544, -6.964, 19.128], [-7.727, -10.469, 19.252], [-3.007, -4.969, 21.668], [-5.902, -8.834, 21.616], [-6.314, -1.74, 21.666], [-2.892, -1.958, 21.668], [-6.33, -5.534, 21.6], [-2.91, -8.512, 21.661], [-1.385, -3.508, 24.284], [-4.584, -6.944, 24.134], [-7.742, -10.469, 24.117], [-4.58, -3.476, 24.788], [-7.781, -7.119, 24.793], [-4.541, -10.328, 24.966]]}}], "notes_on_the_results": {"notes": ["a negative interface energy may mean that the two crystals gain by reacting, or may come from where a free chemical potential was put in its range. The barrier is that of the arrangements found, and another search could give a different one", "the search could add or remove atoms at the chemical potentials given, as if from a reservoir, and the interface energy includes what that gained; had the two crystals been their only source, with pure elements left over, the same cells would give 0.38 J/m², or less if those elements reacted in turn"]}, "run_times": ["structure search with the learned potential PET-MAD (169 atoms): 909 s on 16 vCPUs (AMD EPYC).", "r²SCAN relaxation in our DFT code (169 atoms): 1,302 s on 16 vCPUs (Intel Xeon).", "r²SCAN single point in our DFT code (169 atoms): 2,058 s on 16 vCPUs (Intel Xeon)."]}